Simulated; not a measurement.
{"formula": "Cs2CoF6", "space_group": "Fm-3m", "property": "band gap", "method": {"name": "HSE06, without phonons or spin–orbit coupling", "program": "dft", "known_error": "In our tests on 44 magnetic insulators of 3d metals, HSE06 missed the measured gap, mostly an edge of absorption, by 0.7 eV on average, and was usually too wide."}, "notes": ["Those differ slightly, which adds to the error of any difference between the runs, and can by itself fail a check.", "The least direct gap is taken within one spin.", "HSE06's band edges were sought on its k-mesh, at points where the ground state's bands lie at or near their edges, and where its own levels pointed to a narrower gap. So a place that symmetry doesn't fix is usually taken from those bands, and is only rough.", "Excitations within a partly filled d shell can absorb light far below this gap.", "Coordinates of k are in the reciprocal axes of the conventional cell.", "The remaining notes are on the crystal's structure and ground state.", "r²SCAN+U can choose the wrong magnetic order, or give one to a crystal that really has none."], "caution": "Some of these results are doubtful; see the notes after them.", "values": {"band_gap_eV": 3.82, "gap_type": "indirect", "valence_top_at": "Γ", "conduction_bottom_at": "near k = (0.7, 0.5, 0.3)", "least_direct_gap_eV": 3.87, "least_direct_gap_at": "Γ", "sizes_of_the_largest_moments_within_atomic_spheres_μB": {"Co": 0.94}}, "structure": {"cell": {"a": 8.906}, "sites": [["Cs", "8c", 0.25, 0.25, 0.25], ["Co", "4a", 0, 0, 0], ["F", "24e", 0.2012, 0, 0]], "relaxed_in": "r²SCAN+U (U = 2.3 eV on Co)", "starting_structure": "a measured one from the Crystallography Open Database"}, "ground_state": {"method": "r²SCAN+U", "program": "dft", "energy_above_hull_meV_per_atom": 0, "band_gap_eV": 2.26, "magnetic_order": "ferromagnetic", "kind_of_order_is_decided_in_this_method": false}, "notes_on_the_results": {"notes": ["Both edges belong to the minority spin.", "HSE06's state is the lower of two that were found with the d or f orbitals filled differently, by 111 meV per atom.", "The remaining notes are on the crystal's structure and ground state.", "The magnetic order is undecided, since the lowest states are too close to rank with confidence.", "The gap depends on the order: in r²SCAN+U and on the same k-points, another state, with opposed spins and no net moment, has a gap that is 0.06 eV wider."]}, "run_times": {"this_property": ["HSE06 single point with band energies, 2 runs (9 atoms, 50 k-points, bands at 2 k-points, spin-polarised): 70 s to 1.7 min each on 16 vCPUs (AMD EPYC).", "PBEsol+U single point (9 atoms, 16 k-points, spin-polarised): 4 s on 4 vCPUs (AMD EPYC).", "PBEsol+U search for the lowest filling of the orbitals (9 atoms, 16 k-points, spin-polarised, light settings): 31 s on 4 vCPUs (AMD EPYC).", "PBEsol+U single point, 5 runs (9 atoms, 16 k-points, spin-polarised): 5 to 6 s each on 4 vCPUs (AMD EPYC), summing to 28 s.", "Together these used 50 vCPU-minutes."]}}